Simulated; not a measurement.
{"formula": "C13H9N5O5Zn", "space_group": "C2/c", "property": "Bader charges", "method": {"name": "r²SCAN+rVV10, with Bader's analysis of the density", "program": "our DFT code", "known_error": "In our tests on over 100 crystals, our DFT code's and VASP's mean charges of an element differed by 0.01 e in the median, and by about 0.3 e at most, in perchlorates, where our DFT code's match a calculation with all the electrons."}, "notes": ["Sites are numbered by element in the order of the structure's list, and are given only where an element's atoms differ by 0.05 e or more.", "A Bader charge is not an oxidation state: in a salt it's usually smaller, and in an alloy it also counts how the atoms share the space.", "Our own script averages the atoms' charges, and gives any maximum of the density on a bond between two like atoms of a non-metal or metalloid to those atoms.", "The remaining notes are on the crystal's structure and ground state.", "The gap in r²SCAN+rVV10 is typically 20 to 30% too narrow, by our tests."], "structure": {"cell": {"a": 12.258, "b": 13.671, "c": 7.482, "beta": 94.46}, "sites": [["Zn", "4a", 0, 0, 0], ["C", "4e", 0, 0.1753, 0.25], ["C", "4e", 0, 0.2854, 0.25], ["C", "4e", 0, 0.4886, 0.25], ["C", "8f", 0.0812, 0.3355, 0.1676], ["C", "8f", 0.0838, 0.4372, 0.1765], ["C", "8f", 0.178, 0.4104, 0.5867], ["C", "8f", 0.2204, 0.1079, 0.466], ["C", "8f", 0.2289, 0.0483, 0.9234], ["O", "4e", 0, 0.9113, 0.25], ["O", "8f", 0.0398, 0.134, 0.1199], ["O", "8f", 0.0881, 0.227, 0.7497], ["N", "4e", 0, 0.817, 0.25], ["N", "8f", 0.1632, 0.0215, 0.4715], ["N", "8f", 0.1726, 0.4896, 0.113], ["H", "4e", 0, 0.5677, 0.25], ["H", "8f", 0.1109, 0.3618, 0.6058], ["H", "8f", 0.1416, 0.2941, 0.1015], ["H", "8f", 0.1849, 0.1761, 0.5038], ["H", "8f", 0.2059, 0.1239, 0.9042]], "relaxed_in": "r²SCAN+rVV10", "starting_structure": "a measured one from the Crystallography Open Database"}, "values": {"mean_charges_e": {"Zn": 1.41, "C": 0.48, "O": -0.86, "N": -0.89, "H": 0.13}, "charges_of_unlike_sites_e": {"C1": 1.76, "C2": -0.01, "C3": 0.01, "C4": 0.01, "C5": 0.36, "C6": 0.33, "C7": 0.44, "C8": 1.07, "O1": -0.68, "O2": -1.27, "O3": -0.55, "N1": 0.91, "N2": -1.31, "N3": -1.37, "H1": 0.09, "H2": 0.16, "H3": 0.1, "H4": 0.11, "H5": 0.17}, "mean_basin_volumes_Å3": {"Zn": 9.1, "C": 9.4, "O": 14.7, "N": 10.6, "H": 5.6}}, "ground_state": {"method": "r²SCAN+rVV10", "program": "our DFT code", "energy_above_hull_meV_per_atom": 321, "magnetic_order": "none"}, "run_times": {"this_property": ["Our DFT code, r²SCAN+rVV10 single point with Bader charges (66 atoms, 64 k-points): 46 s on 16 vCPUs (AMD EPYC)."]}}